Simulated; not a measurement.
{"formula": "CuCrHfS4", "space_group": "Cm", "property": "band gap", "method": {"name": "HSE06, without phonons or spin–orbit coupling, but for the values that name the coupling", "program": "dft", "known_error": "In our tests on 44 magnetic insulators of 3d metals, HSE06 missed the measured gap, mostly an edge of absorption, by 0.7 eV on average, and was usually too wide."}, "notes": ["Whether the gap is direct is judged in the zone of the magnetic cell, which is twice as large as the crystal's primitive cell and folds its bands.", "HSE06 can open a false gap in a magnetic chalcogenide, pnictide or intermetallic compound of V, Cr, Fe, Co or Ni that is really a metal, or make a real gap far too wide: in one of our tests three times the measured one.", "That is with the moments along c, and is only an estimate, since a magnet's band edges may be other states in the two methods.", "The remaining notes are on the crystal's structure and ground state.", "r²SCAN can choose the wrong magnetic order, or give one to a crystal that really has none."], "caution": "The crystal's structure or ground state is in some doubt; see the notes after the results.", "structure": {"cell": {"a": 12.552, "b": 3.58, "c": 6.156, "beta": 98.8}, "sites": [["Cu", "2a", 0, 0, 0], ["Cr", "2a", 0.2177, 0, 0.0653], ["Hf", "2a", 0.712, 0, 0.5598], ["S", "2a", 0.0974, 0, 0.7065], ["S", "2a", 0.3253, 0, 0.4253], ["S", "2a", 0.5968, 0, 0.1838], ["S", "2a", 0.8229, 0, -0.0543]], "relaxed_in": "r²SCAN", "starting_structure": "a calculated one from the Materials Project"}, "values": {"band_gap_eV": 1.62, "gap_type": "indirect", "least_direct_gap_eV": 1.82, "band_gap_with_spin_orbit_eV": 1.6}, "ground_state": {"method": "r²SCAN", "program": "dft", "energy_above_hull_meV_per_atom": 53, "band_gap_eV": 0.98, "band_gap_with_spin_orbit_eV": 0.96, "magnetic_order": "antiferromagnetic"}, "notes_on_the_results": {"notes": ["The gap with spin–orbit coupling is HSE06's, less the 0.02 eV that the coupling takes from the gap in r²SCAN on this structure.", "The remaining notes are on the crystal's structure and ground state.", "The crystal's relaxation moved far from the starting structure.", "The crystal lies 53 meV per atom above another structure of this formula, one from the Materials Project in space group Imma."]}, "run_times": {"this_property": ["HSE06 single point with band energies (14 atoms, 36 k-points, bands at 4 k-points, spin-polarised): 73 s on 16 vCPUs (AMD EPYC)."]}}